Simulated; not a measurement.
{"formula": "Hg3Te2Cl2", "space_group": "I2_13", "property": "electronic permittivity and Born charges", "method": {"name": "HSE06 perturbation theory, with the ions held, on the structure from r²SCAN+rVV10", "program": "dft", "known_error": "In our tests of HSE06 on 19 crystals without moments, the electronic permittivity was typically 2% from the measured one, and at worst 35% too low."}, "notes": ["The indices and the reflectance, at normal incidence, hold well below the gap and above the vibrations, and the polarisability is by Clausius and Mossotti's relation.", "Tensors have x along a and y in the plane of a and b, and a Born tensor is that of the atom at its site's listed position, with a row for each direction of the field.", "The structure's stability wasn't tested in HSE06.", "The values leave out spin–orbit coupling.", "The remaining notes are on the crystal's structure and ground state.", "The gap in r²SCAN+rVV10 is typically 20 to 30% too narrow, by our tests."], "values": {"electronic_permittivity": 6.41, "refractive_index": 2.53, "principal_refractive_indices": [2.532, 2.532, 2.532], "birefringence": 0.0, "reflectance_below_the_gap": 0.188, "electronic_polarisability_Å3_per_formula_unit": 31.0, "electronic_permittivity_tensor": [[6.41, 0, 0], [0, 6.41, 0], [0, 0, 6.41]], "born_charges_e": [{"site": "Hg", "mean": 1.95, "tensor": [[1.54, 0, 0], [0, 2.4, -0.01], [0, -0.56, 1.9]]}, {"site": "Te", "mean": -0.94, "tensor": [[-0.94, 0.06, 0.31], [0.31, -0.94, 0.06], [0.06, 0.31, -0.94]]}, {"site": "Cl", "mean": -1.97, "tensor": [[-1.97, 0.1, 0.37], [0.37, -1.97, 0.1], [0.1, 0.37, -1.97]]}]}, "measured": ["Measured: refractive index 2.68 (at 700 nm, measured dispersion)."], "structure": {"cell": {"a": 9.312}, "sites": [["Hg", "12b", 0.3129, 0, 0.25], ["Te", "8a", 0.2861, 0.2861, 0.2861], ["Cl", "8a", 0.0272, 0.0272, 0.0272]], "relaxed_in": "r²SCAN+rVV10", "starting_structure": "a measured one from the Crystallography Open Database"}, "ground_state": {"method": "r²SCAN+rVV10", "program": "dft", "energy_above_hull_meV_per_atom": 0, "magnetic_order": "none"}, "notes_on_the_results": {"notes": ["The remaining notes are on the crystal's structure and ground state.", "An estimate puts this formula's other structure higher. It rests on a stored DFT result in the DFT code's r²SCAN, shifted by a fit to the scale of the DFT code's r²SCAN+rVV10. Only the shift depends on a structure that a learned potential relaxed."]}, "run_times": {"this_property": ["HSE06 single point (14 atoms, 3×3×3 k-mesh): 35 s on 16 vCPUs (AMD EPYC).", "HSE06 DFPT permittivity and Born charges with their ground state (14 atoms, 3×3×3 k-mesh, 6×6×6 k-mesh for the field's response in a reduced basis, 2×2×2 k-mesh for the exact exchange in that response): 21 min on 32 vCPUs (AMD EPYC).", "Together these used 11 vCPU-hours."]}}